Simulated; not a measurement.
{"formula": "Y4GeSbTe2", "space_group": "P2/m", "property": "plasma frequency and Fermi velocity", "method": {"name": "r²SCAN+rVV10", "program": "The DFT code and BoltzTraP2 26.3.1", "known_error": "In our tests on 28 metals, its plasma frequencies missed the measured ones by 13% in the median and were mostly too high, most of all in the magnets Fe and FeSn, at 1.7 and 2.6 times the measured."}, "notes": ["BoltzTraP2 interpolated the bands from 660 irreducible k-points. The sums over the Fermi surface are at 300 K, without spin–orbit coupling. The plasma frequency is Drude's, unscreened. All electrons are taken to have one mean free path λ, which isn't calculated. Correlations that make electrons heavier are left out."], "values": {"plasma_frequency_eV": 3.51, "rms_fermi_velocity_1e5_m_per_s": 7.32, "resistivity_times_mean_free_path_1e-16_ohm_m2": 29.5, "lowest_plasma_frequency_eV": 3.37, "highest_plasma_frequency_eV": 3.64, "resistivity_times_mean_free_path_along_best_axis_1e-16_ohm_m2": 28.3, "resistivity_times_mean_free_path_along_worst_axis_1e-16_ohm_m2": 31.1}, "structure": {"cell": {"a": 7.473, "b": 4.291, "c": 7.508, "beta": 109.31}, "sites": [["Y", "2m", 0.2426, 0, 0.7703], ["Y", "2n", 0.23, 0.5, 0.2244], ["Ge", "1a", 0, 0, 0], ["Sb", "1e", 0.5, 0.5, 0], ["Te", "1f", 0, 0.5, 0.5], ["Te", "1g", 0.5, 0, 0.5]], "relaxed_in": "r²SCAN+rVV10", "starting_structure": "a calculated one from the Alexandria database"}, "ground_state": {"method": "r²SCAN+rVV10", "program": "dft", "energy_above_hull_meV_per_atom": 6, "magnetic_order": "none"}, "notes_on_the_results": {"notes": ["The plasma frequency is 3.64 eV along b, 3.52 at 2° from the normal to the bc plane and 3.37 at 2° from c, with a root mean square of 3.51. On their own k-mesh, these sums have 0.25 states per eV and atom at the Fermi level.", "The resistivity times λ is 28.3 × 10⁻¹⁶ Ω m² along b, 29.2 at 3° from the normal to the bc plane and 31.1 at 3° from c, with a harmonic mean of 29.5."]}, "run_times": {"this_property": ["r²SCAN+rVV10 single point with band energies, 5 runs (8 atoms, 224 k-points): from 11 s (bands at 100 k-points) to 24 s (bands at 660 k-points) on 16 vCPUs (AMD EPYC), summing to 93 s.", "BoltzTraP2, band interpolation and Boltzmann transport, 3 runs (8 atoms, 2 bands): from 4 s (100 irreducible k-points) to 4 s (660 irreducible k-points) on 4 vCPUs (AMD EPYC), summing to 12 s.", "Together these used 26 vCPU-minutes."]}}